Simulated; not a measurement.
{"series": "Atoms on a site of Se, beside another of the same in the same plane of atoms, in monolayer MoSe₂", "what_changes": "what is put in", "about": "These values are gathered from the members' own records, and the series may have further members that aren't given here. A pair of members is compared in the methods that have both. The methods disagree on it if two put it in opposite orders, each by more than any stated margin, and it's otherwise too close to tell if one is within that margin. Signs are counted likewise. A percentage is null where the mean size is within the margin. Agreement between methods doesn't show that they're right.", "quantities": [{"quantity": "the neutral defect's formation energy, with every element from its own phase, in eV", "methods_and_checks": ["Plane-wave DFT, of single defects or pairs in free-standing monolayers, in cells of 72 to 252 sites at Γ, with no spin–orbit coupling. Each charge's lowest shape and spin was searched for, and charged cells are corrected to a lone defect. HSE06, r²SCAN+rVV10 and rev-vdW-DF2 are relaxed on their own lattices. The screened hybrid, whose exact exchange follows the sheet's screening, is a single point on HSE06's structure. X_Y is X on a site of Y, v a vacancy, ad an adatom and i an interstitial. The levels missed their lab check, by about 15% of the gap against 12 that were measured on substrates, and ordered those no better than chance. HSE06's type of doping was right in 24 of 26 cases. No formation energy was checked against a measurement."], "members": [{"member": "C_Se–C_Se", "HSE06": 6.88, "r²SCAN+rVV10": 6.58, "rev-vdW-DF2": 6.18}, {"member": "N_Se–N_Se", "HSE06": 3.61, "r²SCAN+rVV10": 2.72, "rev-vdW-DF2": 2.4}, {"member": "O_Se–O_Se", "HSE06": -2.23, "r²SCAN+rVV10": -3.03, "rev-vdW-DF2": -3.22}, {"member": "F_Se–F_Se", "HSE06": -1.26, "r²SCAN+rVV10": -1.93, "rev-vdW-DF2": -1.48}, {"member": "P_Se–P_Se", "HSE06": 3.06, "r²SCAN+rVV10": 2.97, "rev-vdW-DF2": 2.74}, {"member": "S_Se–S_Se", "HSE06": -0.6, "r²SCAN+rVV10": -0.72, "rev-vdW-DF2": -0.82}, {"member": "Cl_Se–Cl_Se", "HSE06": 1.69, "r²SCAN+rVV10": 1.0, "rev-vdW-DF2": 1.25}, {"member": "Te_Se–Te_Se", "HSE06": 1.43, "r²SCAN+rVV10": 1.5, "rev-vdW-DF2": 1.42}], "agreement": {"margin": 0.1, "all methods": {"on_each_member's_sign": {"agree": 8, "disagree": 0}, "on_each_pair's_order": {"agree": 26, "disagree": 2}}, "r²SCAN+rVV10 against HSE06": {"on_each_member's_sign": {"agree": 8, "disagree": 0}, "on_each_pair's_order": {"agree": 26, "disagree": 2}, "mean_difference": -0.436, "mean_absolute_difference_as_percent_of_the_mean_size": 17.5, "mean_absolute_difference_in_changes_between_members_as_percent_of_their_mean_size": 12.4}, "rev-vdW-DF2 against HSE06": {"on_each_member's_sign": {"agree": 8, "disagree": 0}, "on_each_pair's_order": {"agree": 26, "disagree": 2}, "mean_difference": -0.514, "mean_absolute_difference_as_percent_of_the_mean_size": 19.8, "mean_absolute_difference_in_changes_between_members_as_percent_of_their_mean_size": 13.9}}}, {"quantity": "the (+1/0) level, in eV above the middle of each method's own gap", "methods_and_checks": ["Plane-wave DFT, of single defects or pairs in free-standing monolayers, in cells of 72 to 252 sites at Γ, with no spin–orbit coupling. Each charge's lowest shape and spin was searched for, and charged cells are corrected to a lone defect. HSE06, r²SCAN+rVV10 and rev-vdW-DF2 are relaxed on their own lattices. The screened hybrid, whose exact exchange follows the sheet's screening, is a single point on HSE06's structure. X_Y is X on a site of Y, v a vacancy, ad an adatom and i an interstitial. The levels missed their lab check, by about 15% of the gap against 12 that were measured on substrates, and ordered those no better than chance. HSE06's type of doping was right in 24 of 26 cases. No formation energy was checked against a measurement."], "members": [{"member": "C_Se–C_Se", "note": "HSE06's gap is 1.98 eV.", "HSE06": -1.11, "screened hybrid": -1.09, "r²SCAN+rVV10": -1.04, "rev-vdW-DF2": -1.04}, {"member": "N_Se–N_Se", "note": "HSE06's gap is 1.98 eV.", "HSE06": -1.09, "screened hybrid": -1.06, "r²SCAN+rVV10": -0.99, "rev-vdW-DF2": -1.01}, {"member": "O_Se–O_Se", "note": "HSE06's gap is 1.98 eV.", "HSE06": -1.29, "screened hybrid": -1.24}, {"member": "F_Se–F_Se", "note": "HSE06's gap is 1.98 eV.", "HSE06": -0.19, "screened hybrid": -0.1, "r²SCAN+rVV10": -0.09, "rev-vdW-DF2": 0.01}, {"member": "P_Se–P_Se", "note": "No such level was found in or near the gap."}, {"member": "S_Se–S_Se", "note": "No such level was found in or near the gap."}, {"member": "Cl_Se–Cl_Se", "note": "HSE06's gap is 1.98 eV.", "HSE06": 0.0, "screened hybrid": 0.04, "r²SCAN+rVV10": 0.05, "rev-vdW-DF2": 0.16}, {"member": "Te_Se–Te_Se", "note": "No such level was found in or near the gap."}], "agreement": {"margin": 0.1, "all methods": {"on_each_member's_sign": {"agree": 3, "disagree": 0, "too_close_to_tell": 2}, "on_each_pair's_order": {"agree": 9, "disagree": 0, "too_close_to_tell": 1}}, "screened hybrid against HSE06": {"on_each_member's_sign": {"agree": 3, "disagree": 0, "too_close_to_tell": 2}, "on_each_pair's_order": {"agree": 9, "disagree": 0, "too_close_to_tell": 1}, "mean_difference": 0.046, "mean_absolute_difference_as_percent_of_the_mean_size": 6.3, "mean_absolute_difference_in_changes_between_members_as_percent_of_their_mean_size": 4.6}, "r²SCAN+rVV10 against HSE06": {"on_each_member's_sign": {"agree": 2, "disagree": 0, "too_close_to_tell": 2}, "on_each_pair's_order": {"agree": 5, "disagree": 0, "too_close_to_tell": 1}, "mean_difference": 0.08, "mean_absolute_difference_as_percent_of_the_mean_size": 13.4, "mean_absolute_difference_in_changes_between_members_as_percent_of_their_mean_size": 4.3}, "rev-vdW-DF2 against HSE06": {"on_each_member's_sign": {"agree": 2, "disagree": 0, "too_close_to_tell": 2}, "on_each_pair's_order": {"agree": 5, "disagree": 0, "too_close_to_tell": 1}, "mean_difference": 0.128, "mean_absolute_difference_as_percent_of_the_mean_size": 21.3, "mean_absolute_difference_in_changes_between_members_as_percent_of_their_mean_size": 11.1}}}, {"quantity": "the (0/-1) level, in eV above the middle of each method's own gap", "methods_and_checks": ["Plane-wave DFT, of single defects or pairs in free-standing monolayers, in cells of 72 to 252 sites at Γ, with no spin–orbit coupling. Each charge's lowest shape and spin was searched for, and charged cells are corrected to a lone defect. HSE06, r²SCAN+rVV10 and rev-vdW-DF2 are relaxed on their own lattices. The screened hybrid, whose exact exchange follows the sheet's screening, is a single point on HSE06's structure. X_Y is X on a site of Y, v a vacancy, ad an adatom and i an interstitial. The levels missed their lab check, by about 15% of the gap against 12 that were measured on substrates, and ordered those no better than chance. HSE06's type of doping was right in 24 of 26 cases. No formation energy was checked against a measurement."], "members": [{"member": "C_Se–C_Se", "note": "HSE06's gap is 1.98 eV.", "HSE06": 0.38, "screened hybrid": 0.31, "r²SCAN+rVV10": 0.34, "rev-vdW-DF2": 0.34}, {"member": "N_Se–N_Se", "note": "HSE06's gap is 1.98 eV.", "HSE06": 0.05, "screened hybrid": 0.08, "r²SCAN+rVV10": 0.13, "rev-vdW-DF2": 0.14}, {"member": "O_Se–O_Se", "note": "No such level was found in or near the gap."}, {"member": "F_Se–F_Se", "note": "HSE06's gap is 1.98 eV.", "HSE06": 0.81, "screened hybrid": 0.89, "r²SCAN+rVV10": 0.88, "rev-vdW-DF2": 0.9}, {"member": "P_Se–P_Se", "note": "HSE06's gap is 1.98 eV.", "HSE06": -0.27, "screened hybrid": -0.25, "r²SCAN+rVV10": -0.21, "rev-vdW-DF2": -0.24}, {"member": "S_Se–S_Se", "note": "No such level was found in or near the gap."}, {"member": "Cl_Se–Cl_Se", "note": "HSE06's gap is 1.98 eV.", "HSE06": 0.99, "screened hybrid": 1.04, "r²SCAN+rVV10": 1.01, "rev-vdW-DF2": 1.0}, {"member": "Te_Se–Te_Se", "note": "HSE06's gap is 1.98 eV. In HSE06 and the screened hybrid the perfect sheet's own level for trapped electrons is deeper than this one or within 0.2 eV of it, so in this step the defect holds them little better, if at all.", "HSE06": 1.25, "screened hybrid": 1.28}], "agreement": {"margin": 0.1, "all methods": {"on_each_member's_sign": {"agree": 5, "disagree": 0, "too_close_to_tell": 1}, "on_each_pair's_order": {"agree": 14, "disagree": 0, "too_close_to_tell": 1}}, "screened hybrid against HSE06": {"on_each_member's_sign": {"agree": 5, "disagree": 0, "too_close_to_tell": 1}, "on_each_pair's_order": {"agree": 15, "disagree": 0}, "mean_difference": 0.0233, "mean_absolute_difference_as_percent_of_the_mean_size": 7.5, "mean_absolute_difference_in_changes_between_members_as_percent_of_their_mean_size": 7.7}, "r²SCAN+rVV10 against HSE06": {"on_each_member's_sign": {"agree": 4, "disagree": 0, "too_close_to_tell": 1}, "on_each_pair's_order": {"agree": 10, "disagree": 0}, "mean_difference": 0.038, "mean_absolute_difference_as_percent_of_the_mean_size": 10.8, "mean_absolute_difference_in_changes_between_members_as_percent_of_their_mean_size": 8.8}, "rev-vdW-DF2 against HSE06": {"on_each_member's_sign": {"agree": 4, "disagree": 0, "too_close_to_tell": 1}, "on_each_pair's_order": {"agree": 9, "disagree": 0, "too_close_to_tell": 1}, "mean_difference": 0.036, "mean_absolute_difference_as_percent_of_the_mean_size": 10.4, "mean_absolute_difference_in_changes_between_members_as_percent_of_their_mean_size": 10.4}}}]}